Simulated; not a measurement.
{"what": "Modifying a surface, as before an etch: added F, on bare AlN(10-10)", "coverage": "6 F atoms in the cell, which is 6.5 per nm², or 1 for each (1×1) cell of the unreconstructed face", "series": "The coverage changes, through 2, 4, 6, 8, 12 and 18 in the cell.", "method": "Plane-wave PAW DFT in our DFT code, with a smooth cutoff centred on 570 eV, a Γ-centred 2×2 mesh, a dipole correction, and Gaussian smearing of 0.02 eV, extrapolated to zero. Slabs and gases were relaxed in r²SCAN+rVV10. RPBE, rev-vdW-DF2 and HSE06 are single points on the r²SCAN+rVV10 structures and lattice, and of those only rev-vdW-DF2 has dispersion. The cell keeps the untreated lattice, so a modified layer can be strained. Energies have no zero-point, thermal or spin–orbit terms, and none is a barrier. Each slab's energy had a search for lower electronic states, spin-polarised ones included (a lighter one in HSE06). Each gas is the lowest of a few shapes, in each functional's own lowest spin, which needn't be the measured ground state.", "starting_surface": "Al₄₈N₄₈, over 92.6 Å². The slab was cut from the bulk crystal, with 4 bilayers and a bare, relaxed back. The lowest 2 are held.", "search": "Basin hopping with short anneals, on the learned potentials PET-MAD-XS and PET-MAD-S (1.6), which have no spin, tried 9,540 structures, with the added atoms on the surface, in its bonds and beneath it. From the lowest, 400 more were tried on another learned potential. In at least one round the lowest there didn't count, as part of its layer had come off or stood too high. The lowest structures on like materials, at a neighbouring coverage (after a further search) and with other added elements were also tried here, first on a learned potential. The structure shown was missed by this coverage's own search, and made from the lowest with another element in the added one's place. The surface's own atoms could move, but none was added or lost. A structure didn't count if a molecule had come off, if two like added atoms had bonded, if one lay among the held atoms, or if it stood over 6 Å above the starting top. DFT calculated 23 of them and relaxed 11, with PET-MAD-S choosing the optimiser's steps. The lowest in this cell needn't be the real surface's form, nor one that it can reach.", "known_errors": "This surface's values haven't been checked against measurements. On elemental metals, r²SCAN+rVV10 overbound 14 measured adatoms by a mean 12% of their bonds (0.41 eV), and RPBE erred by 5%. Against nine measured enthalpies of reactions among main-group gases, the bare electronic energies were off by a mean 2% (0.16 eV) in r²SCAN+rVV10, 8% in RPBE, 5% in rev-vdW-DF2 and 2% in HSE06. Against four of tungsten's fluorides, which also lack spin–orbit coupling, r²SCAN+rVV10 overbound by a mean 7% (0.9 eV). Removal energies haven't been checked against measurements, and aren't etch rates. They can jump by several eV between coverages, with how well the hole heals. Of about 1,600 whose remaining atoms another calculation also reached, a fifth were over 10% lower with the rest in its lowest known form. RPBE's removal energies can be far below the others'. In one test each on Si, TiN and HfO₂, relaxing the slabs in RPBE at its own volume raised them by 1, 5 and 19% (up to 0.65 eV), which closed under a fifth of that difference. A second search, twice as hard and from another seed, ended over 0.05 eV a cell above or below the first in 3 of 78 plain overlayers, and in 33 of 76 rebuilt layers. Those 33 differed by a median 3% of the mean reaction energy (0.04 eV), and four by over 10%. On the same structures and one k-point, VASP differed from our DFT code by a mean 0.7% in both 173 reaction energies (0.01 eV) and 100 removal energies (0.03 eV). Lower structures can still have been missed. A rebuilt layer's shift of levels depends on the structure that its search ended in, which all the methods share. In 76 such layers a second search moved it by a mean 22% (0.24 eV) in r²SCAN+rVV10, and by up to 2 eV, with a change of sign. It moved 78 plain overlayers' shifts by a mean 4%, and seven of those by 0.05 to 0.5 eV.", "lowest_structure_in_r²SCAN+rVV10": "Back bonds broken in the cell: 6. Added atoms that lie beneath a neighbour: 0. New bonds among the surface's own atoms: 2 Al–N and 1 N–N. Formed, and still on the surface: 1 N₂.", "reaction_energies_eV (negative is downhill)": [{"reaction": "1/2 F₂(g) → F(surface)", "mean_from_the_starting_surface": {"r²SCAN+rVV10": -4.72, "RPBE": -4.32, "rev-vdW-DF2": -4.49, "HSE06": -4.59}, "methods_on_its_sign": "they agree", "mean_from_4_to_6_in_the_cell": {"r²SCAN+rVV10": -5.42, "RPBE": -5.13, "rev-vdW-DF2": -5.26, "HSE06": -5.32}}, {"reaction": "F(g) → F(surface)", "mean_from_the_starting_surface": {"r²SCAN+rVV10": -5.59, "RPBE": -5.3, "rev-vdW-DF2": -5.67, "HSE06": -5.36}, "methods_on_its_sign": "they agree"}, {"reaction": "HF(g) → F(surface) + 1/2 H₂(g)", "mean_from_the_starting_surface": {"r²SCAN+rVV10": -1.91, "RPBE": -1.63, "rev-vdW-DF2": -1.78, "HSE06": -1.68}, "methods_on_its_sign": "they agree"}], "taking_off_an_atom": {"about": "The energy to take one atom of the surface into the gas, alone or with ligands from within 5 Å. PET-MAD-S ranked up to 12 unlike atoms that have enough within that reach, mostly with only their own and the nearest others, and DFT relaxed what the easiest of those left behind. That had no further search, so each value is an upper bound on its reaction's energy in this cell. A lone atom was taken from a modified site. Bonds and moves are net changes, since a like atom can drop into the hole. Only these products were tried.", "from_this_surface": [{"leaves_as": "AlF₃(g)", "its_unpaired_electrons_in_r²SCAN+rVV10": 0, "energy_eV": {"r²SCAN+rVV10": 8.37, "RPBE": 6.61, "rev-vdW-DF2": 7.57, "HSE06": 7.76}, "methods_on_the_sign": "they agree", "bonds_cut": {"Al–N": 3, "Al–F": 3}, "its_ligands": "It had 1 of its 3 ligands, and took 2 from other atoms.", "atoms_tried": 7, "largest_move_of_the_rest_Å": 0.41}]}, "the_modified_layer": {"about": "All in r²SCAN+rVV10, as means over each group. For the surface's own atoms, two numbers are the values before and after the modification. Bonds are judged by distance. A back bond joins two of the starting surface's atoms, other than H and terminal groups, and counts as broken once it's 25% longer, its N is within 1.2 Å of another, or another atom has gone into it. ICOHP (more negative for a stronger covalent bond, and not a bond energy) and the bond order ICOBI come from our DFT code's own, still provisional projection, and compare only between bonds of the same elements. Bader's charges are left out where their basins are in doubt. Löwdin's depend on the projection, and show only trends.", "added_atoms": [{"atoms": "4 F, bonded to 1 Al", "height_over_those_Å": 1.54, "Bader_charge_e": -0.89, "Löwdin_charge_e": -0.54, "F–Al": {"length_Å": 1.664, "ICOHP_eV": -7.6, "ICOBI": 0.62}}, {"atoms": "2 F, bonded to 2 Al", "height_over_those_Å": 0.71, "Bader_charge_e": -0.94, "Löwdin_charge_e": -0.43, "F–Al": {"length_Å": 1.804, "range_Å": [1.77, 1.83], "ICOHP_eV": -5.16, "ICOBI": 0.38}}], "lowest_and_highest_added_atom_over_the_starting_top_Å": [-0.18, 1.72], "mean_distance_to_the_nearest_like_added_atom_Å": {"F": 3.14}, "the_surface's_atoms": [{"atoms": "8 Al, bonded to 1 F of the added atoms", "rise_Å": 0.11, "Bader_charge_e": [2.47, 2.53], "change_of_Löwdin_charge_e": 0.1, "back_bonds_an_atom": {"before": 3.5, "kept": 2.9, "broken": 0.6, "new": {"N": 0.1}}, "kept_back_bonds": {"to": "N", "length_Å": [1.856, 1.882], "ICOHP_eV": [-5.88, -5.64], "ICOBI": [0.666, 0.618]}}], "broken_back_bonds_in_the_cell": 6}, "levels_eV": {"about": "The edges are the highest filled and lowest empty levels on the mesh, from the vacuum over the top face. The whole slab's are often states of its untreated back, so the upper half's take only levels with a third or more of their weight above about the starting slab's middle, and can jump by 1 eV or more as a level crosses that share. They are a thin slab's, which may be surface states, and aren't the bulk's ionisation energy or electron affinity.", "edges": {"r²SCAN+rVV10": {"before": {"whole_slab": [-5.83, -2.68], "upper_half": [-5.83, -2.68]}, "after": {"whole_slab": [-7.26, -4.61], "upper_half": [-7.26, -4.61]}}, "HSE06": {"before": {"whole_slab": [-6.3, -2.43], "upper_half": [-6.3, -2.43]}, "after": {"whole_slab": [-7.86, -4.12], "upper_half": [-7.86, -3.96]}}}, "rise_of_the_vacuum_level_over_the_held_atoms'_potential": {"r²SCAN+rVV10": 1.68, "RPBE": 1.66, "rev-vdW-DF2": 1.6, "HSE06": 1.81}}, "other_structures": {"others_that_r²SCAN+rVV10_relaxed_to_within_0.01_to_0.2_eV_a_cell": 1, "some_with_other_sites_or_bonds (which needn't be the next lowest)": [{"r²SCAN+rVV10_energy_above_this_one_eV_a_cell": 1.87, "added_atoms": "3 F bonded to 1 Al; 2 F bonded to 2 Al; 1 F bonded to 3 Al, with at least one of those over 0.6 Å above it. Broken bonds of the surface's own: 7. New ones: 2."}, {"r²SCAN+rVV10_energy_above_this_one_eV_a_cell": 1.91, "added_atoms": "4 F bonded to 2 Al; 2 F bonded to 1 Al. Broken bonds of the surface's own: 8. New ones: 3."}]}, "structure": {"about": "Relaxed in r²SCAN+rVV10, in Cartesian Å, and without its 48 deepest atoms.", "cell": [[10.556, 0.0, 0.0], [-4.685, 8.773, 0.0], [0.0, 0.0, 28.0]], "added": ["F 0.31 2.82 12.57", "F 7.93 0.91 12.55", "F -1.84 7.08 12.52", "F 3.25 4.13 12.51", "F 4.35 1.78 10.68", "F -0.79 4.69 10.68"], "others": ["N 5.18 0.10 13.88", "N 0.67 8.57 12.85", "Al 0.59 2.19 11.08", "Al 7.96 1.54 10.99", "Al 2.82 4.57 10.97", "Al -2.23 7.53 10.96", "Al 1.03 7.99 10.93", "N 7.10 3.16 10.83", "N 4.83 7.44 10.81", "N 1.58 0.45 10.80", "N 1.88 6.26 10.80", "Al 5.64 5.90 10.70", "N 9.65 1.65 10.08", "N 1.87 3.19 10.05", "N -3.19 6.12 10.05", "N -0.54 7.53 10.05", "N 6.95 0.20 10.03", "Al 8.10 4.38 10.02", "N 4.51 4.60 10.02", "Al 5.52 3.02 10.01", "Al 5.81 8.72 10.00", "Al 3.25 7.33 9.98", "Al 0.33 5.83 9.91", "Al 2.75 1.53 9.91", "Al -1.17 2.20 8.29", "Al 6.64 0.74 8.25", "N -2.06 3.89 8.24", "Al 1.55 3.65 8.24", "N 5.72 2.42 8.23", "Al -0.77 8.06 8.22", "Al -3.51 6.61 8.21", "Al 4.28 5.13 8.19", "N 3.04 0.96 8.18", "N -4.41 8.26 8.18", "N 0.65 5.32 8.18", "N 3.41 6.80 8.17", "Al 6.85 3.65 7.34", "N 8.28 0.97 7.34", "N 0.46 2.41 7.34", "N 5.96 5.33 7.34", "N 0.87 8.27 7.33", "Al 1.36 0.75 7.33", "N -1.86 6.81 7.33", "Al 1.76 6.60 7.32", "Al 4.49 8.07 7.32", "N 3.19 3.88 7.32", "Al -1.00 5.12 7.31", "Al 4.11 2.22 7.31"]}, "run_times": ["r²SCAN+rVV10 relaxation of the starting surface in our DFT code, with other functionals' single points (96 atoms): 544 s on 16 vCPUs (Intel Xeon).", "r²SCAN+rVV10 relaxations of a gas in our DFT code, with other functionals' single points, 5 runs (1 to 4 atoms): 29 to 1,851 s each on 8 vCPUs (AMD EPYC).", "relaxations with the treatment undone, on the learned potential PET-MAD-S (1.6): 17 s on 16 vCPUs (Intel Xeon 6975P-C).", "HSE06 single points in our DFT code, from r²SCAN+rVV10's states (96 atoms): 525 s on 32 vCPUs (AMD EPYC 9755).", "basin hopping on the learned potentials PET-MAD-XS and PET-MAD-S (1.6), 6 runs (102 atoms): 1,120 to 1,537 s each on 16 vCPUs (AMD EPYC, Intel Xeon).", "random changes to structures, with no calculation, 2 runs: 7 to 8 s each on 4 vCPUs (AMD EPYC, Intel Xeon).", "relaxations with a learned potential, and not DFT, 6 runs (102 atoms): 1 to 42 s each on one shared H100.", "r²SCAN+rVV10 relaxations of a coverage's candidates in our DFT code, with other functionals' single points, 2 runs (102 atoms): 681 to 1,230 s each on 16 vCPUs (AMD EPYC, Intel Xeon).", "r²SCAN+rVV10 relaxations of the surfaces that products leave behind, in our DFT code, with other functionals' single points (98 atoms): 674 s on 16 vCPUs (Intel Xeon).", "HSE06 single points in our DFT code, from r²SCAN+rVV10's states (102 atoms): 49 s on one H100."]}